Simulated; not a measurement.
{"formula": "WPd12Sn3", "space_group": "P4/mmm", "property": "orbital make-up of the electronic states", "method": {"name": "r²SCAN, with Löwdin's projections of the states", "program": "our DFT code", "known_error": "In our tests on 61 crystals, our DFT code and VASP agreed within 0.05 eV on a centre and 1 point on a share nine times in ten, but another choice of orbitals often changes a share by 10 to 60% of itself, and typically moves a centre by 0.1 eV, or by 0.3 for an early metal's d and 0.7 for a metal's p."}, "notes": ["Our DFT code projects the states on free atoms' orbitals, made orthogonal by Löwdin's method, and our own script averages over energy, so counts and shares are approximate.", "A shell's centre is the mean energy of the middle 80% of its filled states, over all its element's atoms, and its marks are the means around their 10% and 90% points. Its count includes its share of the bonds, so a formally empty shell has one too.", "Energies are from the Fermi level, and states are counted down to −12 eV, or −17 for W 5d, Sn 5s and Sn 5p. A shell may have gaps between its marks, so its centre is a mean and needn't be a level. Weight in a distant band can pull a mark far out, and the centre too.", "Densities of states are of both spins, and are converged to about 5%, except beside narrow peaks and in dips. Those at the Fermi level are averaged over about 0.1 eV, so beside a steep edge they take in its tail.", "The rest of the states lies in shells that aren't named, such as most elements' outer s, or in no orbital, as between the atoms. Most metals' empty p shells aren't projected on, so their neighbours' counts and shares take in part of that weight.", "These states are calculated without spin–orbit coupling, which would split Sn 5p and W 5d.", "The remaining notes are on the crystal's structure and ground state.", "The magnetic orders were compared without spin–orbit coupling, which is strong on W, and can change which is lowest.", "r²SCAN can give a metal moments that are too large, or that the real one lacks, and can choose the wrong order."], "caution": "The crystal's structure or ground state is in some doubt; see the notes after the results.", "structure": {"cell": {"a": 3.97, "c": 15.981}, "sites": [["W", "1a", 0, 0, 0], ["Pd", "1c", 0.5, 0.5, 0], ["Pd", "1d", 0.5, 0.5, 0.5], ["Pd", "2h", 0.5, 0.5, 0.2443], ["Pd", "4i", 0, 0.5, 0.1168], ["Pd", "4i", 0, 0.5, 0.3734], ["Sn", "1b", 0, 0, 0.5], ["Sn", "2g", 0, 0, 0.2513]], "relaxed_in": "r²SCAN", "starting_structure": "a calculated one from the Alexandria database"}, "values": {"filled_shells": {"W 5d": {"electrons_per_atom": 4.7, "centre_eV": -3.48, "lower_mark_eV": -5.9, "upper_mark_eV": -0.4}, "Pd 4d": {"electrons_per_atom": 9.3, "centre_eV": -3.35, "lower_mark_eV": -5.4, "upper_mark_eV": -1.5}, "Sn 5s": {"electrons_per_atom": 1.4, "centre_eV": -8.03, "lower_mark_eV": -9.9, "upper_mark_eV": -1.5}, "Sn 5p": {"electrons_per_atom": 2.5, "centre_eV": -4.53, "lower_mark_eV": -6.3, "upper_mark_eV": -1.4}}, "states_at_the_fermi_level_per_eV_per_atom": 0.33, "mean_states_per_eV_per_atom_in_ranges_from_the_fermi_level": {"−1.5 to 0 eV": 0.59, "−0.3 to 0 eV": 0.28, "0 to 0.3 eV": 0.56, "0 to 1.5 eV": 0.57}, "shares_at_the_fermi_level_percent": {"Pd 4d": 45, "W 5d": 27, "Sn 5p": 19, "Sn 5s": 1, "the rest": 7}, "states_at_the_fermi_level_per_eV_per_atom_of_its_element": {"W 5d": 1.45, "Pd 4d": 0.2, "Sn 5s": 0.017, "Sn 5p": 0.34}}, "ground_state": {"method": "r²SCAN", "program": "our DFT code", "energy_above_hull_meV_per_atom": 43, "magnetic_order": "ferromagnetic", "kind_of_order_is_decided_in_this_method": false}, "notes_on_the_results": {"notes": ["Within 1.5 eV of the Fermi level the density of states, per eV and atom and averaged over about 0.1 eV, is highest (1.08) at −1.05 eV. Within 1.5 eV of the Fermi level it is lowest (0.22) at −0.50 eV.", "The remaining notes are on the crystal's structure and ground state.", "The magnetic order is undecided, since the lowest states are too close to rank with confidence."]}, "run_times": {"this_property": ["Our DFT code, r²SCAN single point with density of states (16 atoms, 243 k-points, 1,445-point k-mesh for the density of states, spin-polarised): 67 s on 16 vCPUs (AMD EPYC)."]}}